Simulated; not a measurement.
{"formula": "CeAcS3", "space_group": "Pnma", "property": "relaxed structure and formation energy", "method": {"name": "r²SCAN+rVV10", "program": "dft", "known_error": "On compounds with a large volume per atom in our tests, it missed measured formation enthalpies by 0.06 eV per atom and volumes by 1.7% on average."}, "notes": ["A learned potential took the relaxation's first steps, and DFT finished it. No distortion of lower symmetry was looked for, except any that an order of spins or orbitals brings, so the crystal may be unstable against one.", "The values with spin–orbit coupling rest on a further run, with no atom moved and the spins started along c. All the others leave it out.", "The hull is built from a list of measured and predicted phases of these elements, in the same method. Most of those were relaxed by a learned potential and then loosely by DFT, which in a few left the potential's cell as it was.", "A label such as S1 counts that element's sites, in the structure's order.", "The formation energy is relative to fcc Ce, fcc Ac and orthorhombic S₈.", "r²SCAN leaves the 4f electron of trivalent Ce at the Fermi level, which can make an insulator a metal. A partly filled 4f shell has several states in r²SCAN, and a calculation can end in one that is up to 0.1 eV per atom above the lowest.", "Actinium has no stable isotope, so this crystal is radioactive.", "Its gap is called direct or indirect in the zone of the magnetic cell, which is twice as large as the crystal's primitive cell and folds its bands.", "Beside the open 4f shell of trivalent Ce, Eu or Yb, the gap in r²SCAN+rVV10 usually opens at the 4f levels, and was 4 to 8 times too narrow in our tests on five oxides.", "r²SCAN+rVV10 can choose the wrong magnetic order, or give one to a crystal that really has none.", "The moment on Ce is the spin alone, without the orbital moment, which opposes the spin and is usually larger."], "caution": "Some of these results are doubtful; see the notes after them.", "structure": {"cell": {"a": 7.664, "b": 4.226, "c": 15.959}, "sites": [["Ce", "4c", 0.2314, 0.25, 0.0439], ["Ac", "4c", 0.3567, 0.25, 0.7995], ["S", "4c", 0.1298, 0.25, 0.4399], ["S", "4c", 0.3512, 0.25, 0.216], ["S", "4c", 0.4874, 0.25, 0.6059]], "relaxed_in": "r²SCAN+rVV10", "before_relaxation": {"source": "a calculated one from the Alexandria database", "space_group": "Pnma", "cell": {"a": 7.659, "b": 4.212, "c": 15.975}, "sites": [["Ce", "4c", 0.2341, 0.25, 0.0434], ["Ac", "4c", 0.3587, 0.25, 0.799], ["S", "4c", 0.1294, 0.25, 0.4397], ["S", "4c", 0.3501, 0.25, 0.2149], ["S", "4c", 0.4862, 0.25, 0.6037]]}}, "values": {"formation_energy_eV_per_atom": -2.495, "energy_above_hull_meV_per_atom": 0, "cohesive_energy_eV_per_atom": 5.98, "band_gap_eV": 0.1, "gap_is_direct": true, "least_direct_gap_eV": 0.1, "density_g_per_cm3": 5.95, "volume_Å3_per_atom": 25.84, "magnetic_order": "antiferromagnetic", "kind_of_order_is_decided_in_this_method": false, "net_moment_μB_per_formula_unit": 0.0, "formation_energy_with_spin_orbit_eV_per_atom": -2.491, "band_gap_with_spin_orbit_eV": 0.09, "dimensions_of_bonding": 3, "is_polar": false, "nearest_neighbours_Å": {"Ce–S": 2.87, "Ac–S": 2.96}, "neighbours": {"Ce": "7 S at 2.87 to 3.06 Å", "Ac": "8 S at 2.96 to 3.25 Å", "S1": "3 Ce (2 at 2.89 and 1 at 3.06 Å) and 2 Ac at 3.08 Å", "S2": "1 Ce at 2.90 Å and 4 Ac (2 at 2.96 and 2 at 3.09 Å)", "S3": "3 Ce (2 at 2.87 and 1 at 3.04 Å) and 2 Ac at 3.21 and 3.25 Å"}, "lowest_mixture_of_other_formulas": [{"formula": "Ac2S3", "space_group": "Pnma", "share_of_atoms": 0.5, "formation_energy_eV_per_atom": -2.557, "structure_is_by_analogy": true}, {"formula": "Ce2S3", "space_group": "Pnma", "share_of_atoms": 0.5, "formation_energy_eV_per_atom": -2.417, "structure_is_from": "the Materials Project"}], "energy_above_that_mixture_meV_per_atom": -8}, "notes_on_the_results": {"notes": ["Through its 7 S, Ce shares a face with 1 Ac, edges with 6 Ce and 4 Ac, and corners with 5 Ac. Through its 8 S, Ac shares faces with 1 Ce and 4 Ac, edges with 4 Ce, and corners with 5 Ce and 4 Ac.", "Learned potentials relaxed some other structures of this formula and put them higher, and DFT didn't calculate them, so one may still be lower. Of those with another symmetry than this one, the nearest are in space groups P2_1/m and Cmcm, and are estimated to lie about 105 and 135 meV per atom higher.", "The relaxed crystal is itself among the listed phases, one from Alexandria.", "The magnetic order is undecided, since the states that were compared may fill their orbitals differently.", "Spin–orbit coupling changes the gap by at most a third, and on average narrows the direct gaps by under a third of the least one, so the bands are taken not to be inverted by it. Its band edges weren't searched for again with spin–orbit coupling, so its gap with that may be too wide."]}, "run_times": {"relaxation_and_ground_state": ["The learned potential PET-MAD, first guess at the structure, which DFT may not use (20 atoms): 9 s on 4 vCPUs (AMD EPYC).", "r²SCAN+rVV10 single point (20 atoms, 16 k-points, spin-polarised): 5.8 min on 4 vCPUs (Intel Xeon).", "r²SCAN+rVV10 single point, 15 runs: from 44 s (20 atoms, 100 k-points, light settings) to 12 min (20 atoms, 180 k-points, spin-polarised) on 16 vCPUs, summing to 77 min.", "r²SCAN+rVV10 single point (20 atoms, 216 k-points, spin-polarised): 8.9 min on 32 vCPUs (Intel Xeon).", "r²SCAN+rVV10 relaxation, 3 runs (spin-polarised): from 3.5 min (20 atoms, 80 k-points, 4 steps) to 14 min (40 atoms, 24 k-points, 5 steps) on 16 vCPUs, summing to 29 min.", "r²SCAN+rVV10 single point with band energies, 3 runs (40 atoms, spin-polarised): from 7.5 min (18 k-points, bands at 14 k-points) to 11 min (108 k-points, bands at 20 k-points) on 16 vCPUs, summing to 27 min.", "r²SCAN+rVV10+SOC single point with band energies (40 atoms, 18 k-points, bands at 14 k-points): 3.6 h on 16 vCPUs (Intel Xeon).", "Together these used 98 vCPU-hours."]}}